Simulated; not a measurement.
{"material": "amorphous Zr₀.₈Er₀.₂O₁.₉ on monolayer MoS₂", "family": "amorphous insulators on monolayer channels", "design": {"channel": "MoS2", "host": "Zr", "guest": "Er", "share": 0.2, "nitrogen": 0}, "what": "one periodic stack of amorphous Zr₀.₈Er₀.₂O₁.₉ and monolayer MoS₂, with two interfaces", "formula": "Er8Mo12Zr32H8O80S24", "method": "A stack is periodic, with one perfect trigonal prismatic sheet of 12 formula units between the two faces of a film of the insulator. The film was melted and quenched alone by the learned potential PET-MAD, with every mass set to 25 u, and four hydrogens on each face, which extra anions balance (two H₂O in an oxide). Restraints kept it within 21 Å, the anions apart, and each hydrogen on an anion near its face. That potential, with D3's dispersion, laid the sheet on the film and set the stack's height. Then r²SCAN+rVV10 relaxed its atoms for up to about eight steps at Γ, and r²SCAN at one other k-point lined up the sheet and the film's middle by the potentials at their atoms. The insulator's edges are medians over 6 cells of the glass alone, which PET-MAD quenched and r²SCAN relaxed. They are from PBE0 with 1/ε∞ of exact exchange, in one snapshot of PET-MAD's zero-point and 300 K vibrations. The sheet is cut from the 2H crystal, as r²SCAN+rVV10 relaxes that. Its edges are the free sheet's in HSE06, each moved as spin–orbit coupling moves r²SCAN's. The code is our DFT code, but for the crystal, the spin–orbit shifts and the glass's ε∞, which are VASP's.", "check_against_measurements": {"summary": "This method failed its check, against 20 barriers for holes by photoemission on MoS₂ and WS₂ of one or more layers. A change of insulator was 1.31 eV off (root mean square), where 0.5 was allowed and predicting no change gives 1.28. The values were 1.0 eV off, and the worst, one each of TiO₂ and ZnO, 2.5 eV. Three changes of channel on silica were 0.95 eV off, against 0.57. Six conduction edges by internal photoemission were from 0.4 eV too low to 1.4 eV too high. These figures are from before hydrogen was tethered to the anions in the melt. The channel's gap, which the barrier for electrons subtracts, is unchecked, as are the density, the permittivity and the bonds.", "properties": {}}, "known_limit": "Where our DFT code holds a lanthanide's 4f shell in the core, it uses pslibrary's PAW files with an added f projector. That projector was set by agreement with VASP, so a repeat in VASP isn't wholly independent.", "caveats": ["The barriers rest on the dipoles of the film's faces, which the potential and the assumed amount of hydrogen set, and the standard errors leave that out. The potential feels no long-range field, and nothing keeps a film unpolarised. So a stack's barriers are for the film's middle, between faces whose own can differ by 2 eV. An insulator that is grown on a sheet may meet it quite differently, and its screening of the sheet's gap isn't included.", "A stack has a gap if r²SCAN gives it over 0.3 eV at its one k-point. The others are averaged in, and the mean is unsound if they are the majority.", "The learned potential treated Er as Y. DFT has Er with its 4f shell in the core, so the edges leave out any 4f levels.", "By our own rule, a cell is partly crystallised if its cations' strongest Bragg peak is over half a perfect crystal's. Glassy ones have 0.15 to 0.4 of it, and some lie between.", "The hybrid's gaps of these glasses can miss those of real films by about 2 eV either way. Silica's is 9.9 eV against a measured 8.9 (Afanas'ev and Stesmans, 2000).", "The quick quench leaves defects in some films, such as molecules of water, or silicon with under four anions."], "against_photoemission": "This very pair wasn't compared. In the check's ZrO₂ on monolayer MoS₂, the barrier for holes is 1.51 eV below one group's measured value. In the check's ZrO₂ on multilayer MoS₂, the barrier for holes is 0.23 eV above one group's measured value. Those two groups' measurements conflict by about 1.7 eV, once the calculated change with thickness is allowed for. This design may miss by another amount.", "this_stack": {"electron_barrier_ev": 2.48, "hole_barrier_ev": 1.021, "r2scan_gap_at_one_k_point_ev": 2.145}, "mean_of_all_stacks": {"electron_barrier_ev": 2.247, "hole_barrier_ev": 1.257, "percent_with_a_gap": 100.0}, "partly_crystallised": false, "strongest_bragg_peak_of_the_cations": 0.236, "closest_pair_across_without_hydrogen": {"atoms": "S–O", "angstrom": 3.25}, "hydrogens_on_no_anion": 0, "oxygens_with_two_or_more_hydrogens": 0, "quench_ps": 14.7, "structure_from_learned_potential": {"lattice_angstrom": [[11.0, 0.0, 0.0], [-5.5, 9.526, 0.0], [0.0, 0.0, 26.035]], "sites_fractional": [["Mo", 0.1688, 0.6666, 0.0591], ["S", 0.8342, 0.3327, 0.9998], ["S", 0.8362, 0.3346, 0.1188], ["Mo", 0.3333, 0.9983, 0.0605], ["S", 0.0018, 0.6672, 0.9994], ["S", 0.0021, 0.6678, 0.1187], ["Mo", 0.1685, 0.1667, 0.0593], ["S", 0.8351, 0.8336, 0.9993], ["S", 0.8348, 0.8337, 0.1186], ["Mo", 0.3358, 0.5003, 0.0589], ["S", 0.0022, 0.1664, 0.9994], ["S", 0.0017, 0.1669, 0.1188], ["Mo", 0.5023, 0.8333, 0.0594], ["S", 0.1691, 0.5003, 0.9991], ["S", 0.17, 0.5006, 0.1185], ["Mo", 0.5014, 0.3343, 0.0603], ["S", 0.1693, 0.0003, 0.9999], ["S", 0.1665, 1.0, 0.1194], ["Mo", 0.6682, 0.6672, 0.059], ["S", 0.3356, 0.333, 0.9998], ["S", 0.334, 0.3343, 0.1193], ["Mo", 0.8348, 0.9999, 0.0591], ["S", 0.502, 0.6672, 0.9992], ["S", 0.5019, 0.6667, 0.1187], ["Mo", 0.6695, 0.1657, 0.0603], ["S", 0.3358, 0.8344, 0.9999], ["S", 0.3351, 0.8318, 0.1195], ["Mo", 0.835, 0.5005, 0.0591], ["S", 0.5015, 0.1656, 0.0029], ["S", 0.5017, 0.1666, 0.12], ["Mo", 0.0015, 0.8339, 0.0591], ["S", 0.6673, 0.4993, 0.9997], ["S", 0.6694, 0.5022, 0.119], ["Mo", 0.0025, 0.3335, 0.059], ["S", 0.6684, 0.0005, 0.9999], ["S", 0.6688, 0.999, 0.1193], ["O", 0.3372, 0.841, 0.4124], ["O", 0.2878, 0.5939, 0.841], ["O", 0.3762, 0.8656, 0.3147], ["O", 0.7796, 0.6296, 0.8301], ["O", 0.5668, 0.3281, 0.6724], ["O", 0.6329, 0.9095, 0.6326], ["O", 0.6594, 0.2153, 0.5461], ["O", 0.5775, 0.7035, 0.3227], ["O", 0.9366, 0.3967, 0.8627], ["Zr", 0.5923, 0.009, 0.5668], ["Er", 0.634, 0.2314, 0.4627], ["O", 0.0411, 0.7083, 0.4251], ["Zr", 0.8521, 0.3407, 0.5819], ["O", 0.388, 0.7833, 0.5685], ["Zr", 0.0174, 0.544, 0.4705], ["O", 0.7976, 0.7329, 0.7173], ["O", 0.8702, 0.7265, 0.5125], ["O", 0.6345, 0.6479, 0.5688], ["Zr", 0.8509, 0.103, 0.6623], ["Er", 0.8263, 0.4754, 0.8089], ["O", 0.9877, 0.3749, 0.5236], ["Zr", 0.9925, 0.2073, 0.4892], ["O", 0.3219, 0.4355, 0.6022], ["O", 0.1568, 0.6891, 0.5218], ["O", 0.1234, 0.2198, 0.549], ["Zr", 0.4397, 0.792, 0.8186], ["O", 0.1917, 0.0656, 0.6745], ["O", 0.3849, 0.5801, 0.5198], ["Zr", 0.8531, 0.1849, 0.3719], ["Zr", 0.5021, 0.8862, 0.6979], ["O", 0.1127, 0.7557, 0.6795], ["O", 0.8863, 0.0757, 0.3082], ["Zr", 0.4736, 0.8015, 0.3599], ["O", 0.8932, 0.3297, 0.7605], ["O", 0.0545, 0.6146, 0.7864], ["Er", 0.0182, 0.4975, 0.6986], ["Er", 0.8375, 0.1126, 0.7911], ["O", 0.8168, 0.1254, 0.5791], ["Zr", 0.698, 0.7101, 0.7872], ["O", 0.8246, 0.9175, 0.8209], ["O", 0.5434, 0.5941, 0.6619], ["O", 0.3187, 0.0698, 0.3414], ["O", 0.294, 0.3477, 0.3591], ["Zr", 0.7069, 0.5308, 0.5324], ["O", 0.4826, 0.0706, 0.7066], ["O", 0.9645, 0.0123, 0.6283], ["Er", 0.8242, 0.8658, 0.5678], ["O", 0.6877, 0.2281, 0.3701], ["O", 0.5931, 0.0039, 0.8233], ["O", 0.0781, 0.2499, 0.8107], ["O", 0.5104, 0.7592, 0.4353], ["O", 0.3017, 0.5894, 0.3476], ["Zr", 0.2138, 0.8536, 0.36], ["O", 0.3572, 0.6937, 0.6591], ["Zr", 0.3981, 0.1464, 0.6553], ["O", 0.4474, 0.99, 0.5033], ["Zr", 0.1654, 0.2255, 0.6286], ["Zr", 0.3317, 0.377, 0.5268], ["Zr", 0.9833, 0.8449, 0.4516], ["Zr", 0.7136, 0.564, 0.6643], ["O", 0.0089, 0.4689, 0.2269], ["O", 0.4901, 0.2028, 0.89], ["Zr", 0.1411, 0.5216, 0.2821], ["O", 0.5168, 0.5256, 0.7676], ["O", 0.0386, 0.2874, 0.6526], ["O", 0.0338, 0.3616, 0.33], ["O", 0.8079, 0.2779, 0.6563], ["Zr", 0.1811, 0.83, 0.7806], ["O", 0.2108, 0.5756, 0.4452], ["O", 0.297, 0.4928, 0.2549], ["Er", 0.8211, 0.8501, 0.335], ["O", 0.0529, 0.8978, 0.7564], ["O", 0.4297, 0.0161, 0.6087], ["O", 0.3024, 0.0707, 0.7887], ["Zr", 0.7123, 0.9105, 0.451], ["Zr", 0.4699, 0.0987, 0.8282], ["O", 0.5332, 0.394, 0.3052], ["Zr", 0.6807, 0.2578, 0.718], ["O", 0.7992, 0.4508, 0.4825], ["O", 0.8666, 0.7319, 0.6253], ["Er", 0.2211, 0.149, 0.4025], ["O", 0.7034, 0.067, 0.7199], ["O", 0.2116, 0.3226, 0.4605], ["O", 0.5727, 0.7264, 0.853], ["O", 0.543, 0.7756, 0.7504], ["O", 0.182, 0.0145, 0.4756], ["Zr", 0.425, 0.5003, 0.3091], ["O", 0.0369, 0.5325, 0.6133], ["O", 0.8699, 0.7079, 0.296], ["Zr", 0.3586, 0.7458, 0.4872], ["Zr", 0.2959, 0.0227, 0.5394], ["O", 0.9076, 0.9866, 0.4935], ["O", 0.4689, 0.2456, 0.4158], ["Er", 0.1582, 0.1408, 0.7593], ["O", 0.6905, 0.9631, 0.3733], ["O", 0.7987, 0.8035, 0.4165], ["O", 0.1519, 0.8826, 0.5828], ["O", 0.6275, 0.2724, 0.7913], ["O", 0.8049, 0.4874, 0.7164], ["O", 0.0628, 0.9285, 0.3764], ["O", 0.9436, 0.0677, 0.7252], ["O", 0.196, 0.4935, 0.7389], ["O", 0.3338, 0.1934, 0.5827], ["O", 0.292, 0.3138, 0.6983], ["O", 0.7735, 0.1233, 0.4556], ["O", 0.3403, 0.8179, 0.7505], ["Zr", 0.1904, 0.728, 0.606], ["O", 0.6323, 0.8752, 0.5244], ["Zr", 0.1137, 0.449, 0.8109], ["O", 0.7557, 0.4667, 0.5957], ["Zr", 0.5139, 0.2324, 0.3453], ["O", 0.5137, 0.3845, 0.5083], ["Zr", 0.3892, 0.522, 0.7158], ["Zr", 0.9987, 0.8664, 0.6797], ["O", 0.3146, 0.876, 0.8436], ["O", 0.0947, 0.6779, 0.3117], ["O", 0.9723, 0.3657, 0.4241], ["O", 0.0095, 0.1597, 0.4074], ["Zr", 0.46, 0.6497, 0.5964], ["Zr", 0.1724, 0.4191, 0.3958], ["H", 0.9682, 0.139, 0.2887], ["H", 0.8016, 0.6248, 0.2784], ["H", 0.003, 0.6749, 0.3038], ["H", 0.9477, 0.4358, 0.1977], ["H", 0.8027, 0.8961, 0.8569], ["H", 0.944, 0.4037, 0.8996], ["H", 0.4689, 0.1919, 0.9261], ["H", 0.5152, 0.6358, 0.8687]]}, "structure_after_r2scan": {"lattice_angstrom": [[11.0, 0.0, 0.0], [-5.5, 9.526, 0.0], [0.0, 0.0, 26.035]], "sites_fractional": [["Mo", 0.2195, 0.6575, 0.0524], ["S", 0.8866, 0.3246, 0.9928], ["S", 0.8861, 0.3244, 0.1124], ["Mo", 0.3857, 0.9906, 0.0526], ["S", 0.0528, 0.6577, 0.9923], ["S", 0.0533, 0.6585, 0.1124], ["Mo", 0.2199, 0.1578, 0.0526], ["S", 0.886, 0.8245, 0.9924], ["S", 0.8865, 0.8247, 0.1125], ["Mo", 0.386, 0.4911, 0.0529], ["S", 0.0532, 0.1579, 0.9926], ["S", 0.0531, 0.1578, 0.1126], ["Mo", 0.5528, 0.8245, 0.0526], ["S", 0.2198, 0.491, 0.9925], ["S", 0.2195, 0.4915, 0.1128], ["Mo", 0.5528, 0.3249, 0.0529], ["S", 0.2196, 0.9913, 0.9924], ["S", 0.2193, 0.9908, 0.1126], ["Mo", 0.7196, 0.658, 0.0527], ["S", 0.3864, 0.325, 0.9928], ["S", 0.3859, 0.3245, 0.1129], ["Mo", 0.8862, 0.9911, 0.0526], ["S", 0.5527, 0.6575, 0.9928], ["S", 0.5529, 0.6581, 0.1127], ["Mo", 0.7196, 0.1575, 0.0527], ["S", 0.3862, 0.8243, 0.9924], ["S", 0.3857, 0.824, 0.1125], ["Mo", 0.8862, 0.4915, 0.0526], ["S", 0.5533, 0.158, 0.9933], ["S", 0.5525, 0.1574, 0.1127], ["Mo", 0.0529, 0.8248, 0.0524], ["S", 0.7193, 0.4911, 0.9927], ["S", 0.7197, 0.4916, 0.1128], ["Mo", 0.0535, 0.3248, 0.0527], ["S", 0.7195, 0.9911, 0.9925], ["S", 0.7195, 0.9908, 0.1126], ["O", 0.322, 0.8461, 0.4161], ["O", 0.2639, 0.5973, 0.8421], ["O", 0.3629, 0.8719, 0.319], ["O", 0.7502, 0.6081, 0.8354], ["O", 0.5561, 0.3284, 0.6782], ["O", 0.6239, 0.9128, 0.6335], ["O", 0.6377, 0.2192, 0.5451], ["O", 0.5663, 0.7073, 0.3281], ["O", 0.9279, 0.4041, 0.8624], ["Zr", 0.5682, 0.0146, 0.5702], ["Er", 0.6284, 0.238, 0.4621], ["O", 0.0269, 0.7179, 0.4286], ["Zr", 0.8309, 0.3476, 0.5809], ["O", 0.363, 0.7868, 0.5778], ["Zr", 0.002, 0.5486, 0.4704], ["O", 0.7778, 0.7209, 0.7264], ["O", 0.8542, 0.7322, 0.5157], ["O", 0.6186, 0.6557, 0.5677], ["Zr", 0.8359, 0.1116, 0.6602], ["Er", 0.8175, 0.4749, 0.8083], ["O", 0.9687, 0.3782, 0.524], ["Zr", 0.9779, 0.2118, 0.4911], ["O", 0.3031, 0.4435, 0.6068], ["O", 0.1371, 0.6866, 0.5237], ["O", 0.1073, 0.2261, 0.5514], ["Zr", 0.4223, 0.7963, 0.8199], ["O", 0.1596, 0.0551, 0.6738], ["O", 0.3659, 0.5892, 0.5241], ["Zr", 0.8423, 0.1884, 0.3731], ["Zr", 0.5045, 0.8829, 0.7022], ["O", 0.1108, 0.7612, 0.6837], ["O", 0.8729, 0.0729, 0.3115], ["Zr", 0.4586, 0.8052, 0.3637], ["O", 0.8831, 0.3198, 0.7614], ["O", 0.0384, 0.6012, 0.781], ["Er", 0.0027, 0.478, 0.6975], ["Er", 0.8226, 0.1004, 0.7913], ["O", 0.7966, 0.1366, 0.5809], ["Zr", 0.6714, 0.6984, 0.7955], ["O", 0.8098, 0.912, 0.8257], ["O", 0.5384, 0.5856, 0.662], ["O", 0.303, 0.0742, 0.3459], ["O", 0.2834, 0.3537, 0.3634], ["Zr", 0.6858, 0.5347, 0.5323], ["O", 0.4813, 0.0646, 0.7046], ["O", 0.9419, 0.0188, 0.6268], ["Er", 0.8048, 0.8639, 0.5695], ["O", 0.6753, 0.2279, 0.372], ["O", 0.5686, 0.0083, 0.8263], ["O", 0.0567, 0.2379, 0.8109], ["O", 0.494, 0.7641, 0.4391], ["O", 0.2886, 0.5932, 0.3497], ["Zr", 0.198, 0.8581, 0.3639], ["O", 0.3691, 0.6834, 0.6687], ["Zr", 0.3772, 0.1495, 0.6683], ["O", 0.4265, 0.9888, 0.5074], ["Zr", 0.1486, 0.2198, 0.6293], ["Zr", 0.3137, 0.3862, 0.5309], ["Zr", 0.9739, 0.8583, 0.4561], ["Zr", 0.7059, 0.5597, 0.6689], ["O", 0.0076, 0.4756, 0.2269], ["O", 0.4166, 0.1821, 0.8856], ["Zr", 0.1342, 0.527, 0.2843], ["O", 0.4889, 0.527, 0.7701], ["O", 0.0289, 0.2897, 0.6593], ["O", 0.0237, 0.3636, 0.3305], ["O", 0.7998, 0.288, 0.6569], ["Zr", 0.1566, 0.8057, 0.7655], ["O", 0.1966, 0.582, 0.4469], ["O", 0.2907, 0.4986, 0.2579], ["Er", 0.8038, 0.8521, 0.3404], ["O", 0.0502, 0.9079, 0.7607], ["O", 0.4114, 0.036, 0.6101], ["O", 0.3244, 0.1144, 0.7663], ["Zr", 0.6951, 0.9149, 0.4546], ["Zr", 0.4417, 0.1007, 0.8219], ["O", 0.5202, 0.3954, 0.3076], ["Zr", 0.6719, 0.2545, 0.7206], ["O", 0.7822, 0.4537, 0.4845], ["O", 0.85, 0.7427, 0.6318], ["Er", 0.2125, 0.1565, 0.4061], ["O", 0.7016, 0.0722, 0.7213], ["O", 0.1973, 0.3317, 0.4637], ["O", 0.5445, 0.7195, 0.8585], ["O", 0.5606, 0.8025, 0.7594], ["O", 0.1731, 0.032, 0.4787], ["Zr", 0.4161, 0.504, 0.3129], ["O", 0.0144, 0.5347, 0.615], ["O", 0.8577, 0.7149, 0.3021], ["Zr", 0.3414, 0.7524, 0.4917], ["Zr", 0.2913, 0.0455, 0.5441], ["O", 0.8902, 0.9924, 0.4981], ["O", 0.462, 0.2501, 0.4181], ["Er", 0.1458, 0.1424, 0.759], ["O", 0.6767, 0.9645, 0.3765], ["O", 0.7858, 0.811, 0.4212], ["O", 0.1337, 0.891, 0.5777], ["O", 0.6244, 0.2747, 0.7937], ["O", 0.7998, 0.4835, 0.7196], ["O", 0.0505, 0.9388, 0.3817], ["O", 0.9223, 0.0451, 0.7243], ["O", 0.1806, 0.4788, 0.7385], ["O", 0.3187, 0.2082, 0.5907], ["O", 0.2829, 0.301, 0.697], ["O", 0.7613, 0.1299, 0.4571], ["O", 0.3358, 0.805, 0.7489], ["Zr", 0.1597, 0.7357, 0.6057], ["O", 0.6098, 0.8817, 0.5277], ["Zr", 0.0983, 0.4417, 0.8103], ["O", 0.7367, 0.4738, 0.5965], ["Zr", 0.5012, 0.2327, 0.3471], ["O", 0.4905, 0.3894, 0.5102], ["Zr", 0.3716, 0.5105, 0.7121], ["Zr", 0.9561, 0.8833, 0.6884], ["O", 0.2872, 0.8847, 0.8311], ["O", 0.083, 0.6802, 0.3151], ["O", 0.9562, 0.3729, 0.4235], ["O", 0.9998, 0.1676, 0.4102], ["Zr", 0.4477, 0.6559, 0.5999], ["Zr", 0.1591, 0.4241, 0.3984], ["H", 0.9547, 0.133, 0.2913], ["H", 0.789, 0.6302, 0.2854], ["H", 0.9921, 0.6768, 0.307], ["H", 0.9477, 0.4394, 0.1974], ["H", 0.8082, 0.9013, 0.8625], ["H", 0.9442, 0.4179, 0.8988], ["H", 0.4771, 0.2061, 0.915], ["H", 0.4823, 0.6299, 0.8742]]}, "definitions": "The barrier for holes is the channel's valence edge less the insulator's, and that for electrons is the insulator's conduction edge less the channel's. By our own rule, the glass's valence edge passes over one filled level for every 20 anions, which in oxides usually puts it 0.2 to 0.7 eV under the highest, and with nitrogen can put it further. Its conduction edge passes over up to as many empty levels that are spread over fewer than ten atoms.", "run_times": ["r²SCAN and HSE06 on the channel in our DFT code, 2 runs (3 to 12 atoms): 8 to 30 s each on 16 vCPUs (AMD EPYC, Intel Xeon).", "melt, quench and vibrations of the glass with PET-MAD, 6 runs (87 atoms): 1,726 to 1,826 s each on 4 vCPUs (AMD EPYC).", "r²SCAN relaxation of the glass in our DFT code, 6 runs (87 atoms): 86 to 186 s each on 16 vCPUs (AMD EPYC).", "levels of the glass in our DFT code, once with HSE06 and twice with dielectric-dependent PBE0, 6 runs (87 atoms): 162 to 444 s each on 16 vCPUs (AMD EPYC, Intel Xeon).", "melt and quench of the film with PET-MAD, 16 runs (128 atoms): 2,053 to 2,733 s each on 4 vCPUs (AMD EPYC).", "relaxation of the sheet on the film with PET-MAD and D3, 16 runs (164 atoms): 289 to 742 s each on 4 vCPUs (AMD EPYC, Intel Xeon).", "r²SCAN+rVV10 relaxation of the stack in our DFT code, 16 runs (164 atoms): 76 to 183 s each on 16 vCPUs (AMD EPYC, Intel Xeon)."]}